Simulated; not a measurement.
{"formula": "GdFeO3", "space_group": "Pnma", "property": "relaxed structure and ground state", "method": {"name": "r²SCANh", "program": "dft", "in_general": "The crystal is relaxed with density functional theory in a plane-wave PAW code, using r²SCANh, a hybrid of r²SCAN with a tenth of exact exchange, with spin. DFT starts from a learned potential's guess (PET-MAD or PET-OMat) where that lies near the starting structure, and from the starting structure too where the guess goes far. A few collinear magnetic orders are tried wherever a moment survives, and the relaxation keeps the starting symmetry unless such an order lowers it. All this is at 0 K, for perfectly ordered crystals, without zero-point energy, spin–orbit coupling, a Hubbard U or long-range dispersion forces. Here r²SCAN relaxes each crystal first and searches its magnetic orders. r²SCANh then relaxes it again on a coarser k-mesh, and its energy is corrected to the usual mesh by the change that r²SCAN shows between the two. That leaves an error of about 2 meV per atom in an insulator, and up to 20 in a metal. Where both functionals give a crystal no moments and a gap of over 0.15 eV, and r²SCAN shows that the coarser mesh displaces its structure, that is corrected in the same way."}, "values": {"volume_Å3_per_atom": 11.43, "density_g_per_cm3": 7.59, "formation_energy_eV_per_atom": -2.839, "band_gap_eV": 3.08, "least_direct_gap_eV": 3.08, "magnetic_order": "antiferromagnetic", "net_spin_moment_μB_per_formula_unit": 0.0, "largest_atomic_spin_moment_μB": 6.88}, "structure": {"cell": {"a": 5.601, "b": 7.652, "c": 5.333}, "sites": [["Gd", "4c", 0.0638, 0.25, 0.4835], ["Fe", "4a", 0, 0, 0], ["O", "4c", 0.4666, 0.25, 0.6021], ["O", "8d", 0.1988, 0.553, 0.6972]], "relaxed_in": "r²SCANh", "starting_structure": "a measured one from the Crystallography Open Database", "before_relaxation": {"space_group": "Pnma", "cell": {"a": 5.609, "b": 7.669, "c": 5.349}, "sites": [["Gd", "4c", 0.0629, 0.25, 0.4846], ["Fe", "4a", 0, 0, 0], ["O", "4c", 0.4569, 0.25, 0.6116], ["O", "8d", 0.1979, 0.5521, 0.696]]}}, "measured": ["Measured at an unlisted temperature: a = 5.609 Å, b = 7.669 Å and c = 5.349 Å (Blasco et al., Journal of Solid State Chemistry 179, 898, 2006; COD 1528359). The relaxed volume is 0.7% smaller. In the measured cell, the relaxed fractional coordinates put every atom within 0.08 Å of its measured place."], "notes_on_the_results": {"notes": ["Relaxed GdFeO₃: space group Pnma, 20 atoms in the primitive cell, 11.43 Å³ per atom, 7.59 g/cm³", "Neighbours: Gd has 8 O at 2.28 to 2.69 Å [1 more O at 3.17 Å]. Fe has 6 O (4 at 2.00 and 2 at 2.03 Å) [FeO₆ octahedron]. O1 has 2 Fe at 2.00 Å (147° apart) and 2 Gd at 2.28 and 2.34 Å. O2 has 2 Fe at 2.00 and 2.03 Å (147° apart) and 3 Gd (1 at 2.32, 1 at 2.52 and 1 at 2.69 Å). The shortest Gd–Fe distance is 3.10 Å, Gd–Gd 3.75 Å and Fe–Fe 3.83 Å.", "Formation energy: −2.839 eV per atom, from ferromagnetic hcp Gd (space group P6_3/mmc), ferromagnetic bcc Fe (space group Im-3m) and O₂ molecules.", "Magnetism: undecided, since the lowest states are too close to rank with confidence. One has a net moment of 3.5 μB per formula unit, and the results here are for another, which is antiferromagnetic, with no net moment. That doubt is from r²SCAN's search. Fe spins are opposed in all of the Fe–Fe pairs at 3.83 Å and in all at 3.87 Å. Gd spins are opposed in all of the Gd–Gd pairs at 3.75 Å and in all at 3.90 Å. The spins form (011) layers 1.2 Å apart, two up and two down. The pairs of Fe spins that O bridges at over 140° are Fe–O–Fe at 3.83 Å (147°) and 3.87 Å (147°), all opposed. The moments within atomic spheres, whose radii are about 0.4 of each atom's shortest bond and so grow with it, are Gd ±6.88, Fe ±3.93 μB. r²SCAN searched the magnetic orders from 37 collinear starts, and its best with opposed spins was then relaxed in r²SCANh, as were parallel spins. In r²SCANh it lies 117 meV per Gd or Fe atom below them. On r²SCANh's own k-mesh, which can miss the band edges, the parallel state's gap is 1.48 eV, against this one's 3.08. In r²SCAN itself, the best order with opposed spins lies 150 meV per Gd or Fe atom below parallel spins. The parallel state has little or no gap there.", "r²SCAN had relaxed the crystal to 11.47 Å³ per atom.", "Band gap (r²SCANh): 3.08 eV, direct, at the zone-boundary point k = (0, 0.5, 0.5). On this structure r²SCAN's gap is 1.67 eV, and direct. Here k is in the reciprocal axes of the conventional cell."]}, "run_times": {"this_calculation": ["r²SCAN single point, 8 runs (20 atoms, spin-polarised): from 22 s (24 k-points) to 71 s (72 k-points, light settings) on 4 vCPUs, summing to 6.1 min.", "r²SCAN single point, 40 runs (spin-polarised): from 12 s (20 atoms, 72 k-points, light settings) to 2.2 min (20 atoms, 180 k-points) on 16 vCPUs, summing to 23 min.", "r²SCAN relaxation, 3 runs (20 atoms, spin-polarised): from 77 s (180 k-points, 6 steps) to 3.0 min (36 k-points, 8 steps) on 16 vCPUs (AMD EPYC), summing to 5.5 min.", "r²SCANh single point, 4 runs (20 atoms, 24 k-points, spin-polarised): 87 s to 2.4 min each on 16 vCPUs (AMD EPYC), summing to 7.5 min.", "PBEsol+U single point, 2 runs (20 atoms, 18 k-points, spin-polarised): 14 to 19 s each on 4 vCPUs (AMD EPYC).", "r²SCANh relaxation, 2 runs (20 atoms, 24 k-points, spin-polarised): 5.7 min (5 steps) and 6.3 min (4 steps) on 16 vCPUs (AMD EPYC).", "r²SCAN single point with band energies, 2 runs (20 atoms, 180 k-points, spin-polarised): 88 s (bands at 102 k-points) and 2.0 min (bands at 20 k-points) on 16 vCPUs.", "r²SCANh single point with band energies (20 atoms, 32 k-points, bands at 1 k-point, spin-polarised): 2.2 min on 16 vCPUs (AMD EPYC).", "Together these used 15 vCPU-hours."]}}